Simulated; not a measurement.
{"formula": "Er7Au2Te2", "space_group": "C2/m", "property": "Bader charges", "method": {"name": "r²SCAN, with Bader's analysis of the density", "program": "our DFT code", "known_error": "In our tests on ten compounds of lanthanides with 4f in the core, our DFT code's charge on the lanthanide was 0.03 to 0.08 e higher than VASP's, and no other element's differed by more."}, "notes": ["Sites are numbered by element in the order of the structure's list, and are given only where an element's atoms differ by 0.05 e or more.", "A Bader charge is not an oxidation state: in a salt it's usually smaller, and in an alloy it also counts how the atoms share the space.", "Our own script averages the atoms' charges, and gives any maximum of the density on a bond between two like atoms of a non-metal or metalloid to those atoms.", "Electrons between the atoms, as in an electride, count as an atom's unless the density has a maximum there.", "The values leave out spin–orbit coupling.", "The remaining notes are on the crystal's structure and ground state.", "Er is calculated as trivalent, with its 4f electrons held in the core, so their moment and levels are left out. Its PAW file is pslibrary's, regenerated with an added f projector that was set by agreement with VASP.", "The ground state's values with spin–orbit coupling are our DFT code's without it, plus the changes that VASP finds in r²SCAN, since our DFT code can't add it with our PAW files that hold 4f electrons in the core.", "r²SCAN can give a metal moments that are too large, or that the real one lacks, and can choose the wrong order."], "caution": "The crystal's structure or ground state is in some doubt; see the notes after the results.", "structure": {"cell": {"a": 17.945, "b": 3.992, "c": 17, "beta": 104.33}, "sites": [["Er", "2a", 0, 0, 0], ["Er", "2d", 0, 0.5, 0.5], ["Er", "4i", 0.0011, 0, 0.3335], ["Er", "4i", 0.1745, 0, 0.5286], ["Er", "4i", 0.1902, 0, 0.3201], ["Er", "4i", 0.221, 0, 0.8068], ["Er", "4i", 0.3379, 0, 0.0173], ["Er", "4i", 0.4261, 0, 0.8297], ["Au", "4i", 0.1698, 0, 0.1126], ["Au", "4i", 0.3832, 0, 0.6022], ["Te", "4i", 0.0662, 0, 0.8507], ["Te", "4i", 0.3656, 0, 0.3386]], "relaxed_in": "r²SCAN", "starting_structure": "a calculated one from the Materials Project"}, "values": {"mean_charges_e": {"Er": 1.24, "Au": -2.72, "Te": -1.62}, "charges_of_unlike_sites_e": {"Er1": 0.89, "Er2": 0.92, "Er3": 1.34, "Er4": 1.33, "Er5": 1.11, "Er6": 1.32, "Er7": 1.35, "Er8": 1.31}, "mean_basin_volumes_Å3": {"Er": 20.6, "Au": 37.1, "Te": 38.3}}, "ground_state": {"method": "r²SCAN", "program": "our DFT code", "energy_above_hull_meV_per_atom": 0, "magnetic_order_without_4f_moments": "ferromagnetic", "kind_of_order_is_decided_in_this_method": false}, "notes_on_the_results": {"notes": ["The remaining notes are on the crystal's structure and ground state.", "The magnetic order is undecided, since the lowest states are too close to rank with confidence."]}, "run_times": {"this_property": ["Our DFT code, r²SCAN single point with Bader charges, with its SCF unconverged (22 atoms, 320 k-points, spin-polarised): 17 min on 16 vCPUs (AMD EPYC).", "Our DFT code, r²SCAN single point with Bader charges (22 atoms, 320 k-points, spin-polarised): 15 min on 32 vCPUs (Intel Xeon).", "Together these used 13 vCPU-hours."]}}